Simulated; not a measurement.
{"formula": "ScIrPdSn", "space_group": "F-43m", "property": "Mössbauer parameters", "of": {"nucleus": "193Ir"}, "method": {"name": "r²SCAN", "program": "dft", "known_error": "In our tests its isomer shifts missed 7 measured ones by 0.12 mm/s on average, of a range of 2.5, but none was in an alloy."}, "notes": ["The parameters are for atoms at rest. They are calculated with harder PAW data than usual. Velocities are for the γ ray of 73 keV.", "The isomer shift is against Ir metal, from the density at the nucleus by a straight line that is fitted to the measured shifts of 7 sites. So few sites make the known error itself unsure, and five of them are complex ions, which we calculated in salts of our own choice.", "The values leave out spin–orbit coupling."], "structure": {"cell": {"a": 6.487}, "sites": [["Sc", "4a", 0, 0, 0], ["Ir", "4c", 0.25, 0.25, 0.25], ["Pd", "4d", 0.75, 0.75, 0.75], ["Sn", "4b", 0.5, 0.5, 0.5]], "relaxed_in": "r²SCAN", "starting_structure": "a calculated one from the Alexandria database"}, "values": {"sites": {"Ir": {"isomer_shift_mm_per_s": 0.19, "quadrupole_splitting_mm_per_s": 0}}}, "ground_state": {"method": "r²SCAN", "program": "dft", "energy_above_hull_meV_per_atom": 50, "magnetic_order": "none"}, "notes_on_the_results": {"notes": ["By Löwdin's projections, Ir's d orbitals hold 8.24 electrons. These counts move charge from anions to cations, so they compare only between sites with like neighbours, and to about 0.03 electron."]}, "run_times": {"this_property": ["r²SCAN single point with electric field gradients, 2 runs (4 atoms, 800 eV cutoff): 58 s (18×18×18 k-mesh) and 79 s (24×24×24 k-mesh) on 4 vCPUs (AMD EPYC).", "r²SCAN single point (4 atoms, 15×15×15 k-mesh): 18 s on 4 vCPUs (AMD EPYC).", "Together these used 10 vCPU-minutes."]}}